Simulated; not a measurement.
{"material": "amorphous Ge₁₅Te₇₈Se₇", "nominal_atomic_percent": {"Ge": 15.0, "Se": 7.0, "Te": 78.0}, "how_its_cells_were_made": "A learned potential (a NEP) cooled 6 melts of about 100 atoms (starting temperature 1200 K) at 0.7 K/ps, under 0.3 GPa, and another, PET-MAD, annealed them. VASP, in r²SCAN+rVV10 without spin, then relaxed each glass's atoms and volume at 0 K. The melts were cooled under a load, which was chosen to bring six trial glasses near their measured densities. So fast a quench leaves more disorder than a real glass has, and the composition may really crystallise or unmix.", "cells": 6, "density": {"method": "The volume that VASP's r²SCAN+rVV10 gave after the learned potential's quench.", "known_error": "It was about 4% under the measured density in 32 chalcogenide glasses and films.", "g_per_cm3": 5.46}, "thermal_conductivity": {"method": "Calculated by the harmonic theory of Allen and Feldman, in r²SCAN+rVV10 without spin, by our plane-wave PAW DFT code. That relaxed each cell's atoms again at its volume, to 0.003 eV/Å, and found its force constants by perturbation theory, at 300 eV and Γ. They were interpolated to 4×4×4 wavevectors, with the long-ranged forces of the Born charges. Those forces are left out in cells 1, 2, 5 and 6, where the filled and empty levels at that k-point, which may be a defect's, lie within 0.5 eV, and the levels there are smeared by 0.05 eV. A mode's diffusivity sums its couplings to the others by the heat flux, and we gave that sum's delta function a Gaussian's standard deviation of 0.26 to 0.27 meV, which is four spacings of the lower half of the modes. The modes have Bose–Einstein statistics, and the structure is frozen at every temperature. Anharmonicity, the long free paths of sound waves, any electrons' heat and a film's interfaces are left out.", "known_error": "It usually reads low, and it failed its check on changes. For about 35 chalcogenide glasses and films at room temperature, it gave a median of about 0.75 of the measured value, and 0.6 to 1.15 for eight in ten. Most bulk selenides read about 0.7, as did Ge₂Sb₂Te₅, the best-measured film, while one laboratory's films and two Te-rich glasses mostly read high. It followed the changes among bulk Ge–Ga–Se glasses, but among like tellurides it did worse than assuming none. Other temperatures are unchecked, and many such glasses soften or crystallise below 600 K.", "numerical_tests": "In tests on about ten chalcogenide cells, another k-point moved the value at 300 K by up to 4%, and the recommended 500 eV by about 1% at most. Leaving out the Born charges' forces lowered it by 2 to 6%. VASP's force constants, with our own sum, gave 7% more in one cell. Twice the atoms moved GeSe₂'s by −1 ± 3%.", "cautions": ["Some of these results are doubtful; see the notes after them."], "at_300_k_w_per_m_k": 0.129, "its_standard_error_over_the_cells": 0.003, "by_cell_at_300_k_w_per_m_k": {"1": 0.133, "2": 0.131, "3": 0.133, "4": 0.123, "5": 0.135, "6": 0.118}, "thermal_diffusivity_at_300_k_mm2_per_s": 0.113, "by_temperature_w_per_m_k": {"100 K": 0.122, "150 K": 0.126, "200 K": 0.128, "250 K": 0.128, "300 K": 0.129, "400 K": 0.129, "500 K": 0.129, "600 K": 0.129}, "notes_on_the_results": {"cautions": ["In cells 1, 2 and 3, some interpolated modes away from Γ are imaginary, and are left out.", "Cell 4: It had an imaginary mode of 1.4 cm⁻¹ at Γ, and was pushed along that and relaxed again."]}}, "minimum_thermal_conductivity": {"method": "Cahill and Pohl's formula, for comparison, with the speeds of sound from Voigt's averages of VASP's r²SCAN+rVV10 elastic constants. For those a learned potential proposed how the ions follow a strain.", "known_error": "It reads high. For about 35 chalcogenides, the value at 300 K was a median 1.3 times the measured one, and 1.1 to 2.1 for eight in ten. Such cells' Young's moduli average about 14% under the measured ones, so the speeds are probably a little low.", "longitudinal_and_transverse_speeds_km_per_s": [2.18, 1.18], "at_300_k_w_per_m_k": 0.23, "at_high_temperature_w_per_m_k": 0.23}, "thermodynamics": {"method": "Our harmonic sums over the same r²SCAN+rVV10 modes of our DFT code, at constant volume.", "known_error": "They weren't checked against measurements. They leave out anharmonicity, expansion, the glass transition and the configurational entropy.", "heat_capacity_j_per_g_k": {"100 K": 0.174, "150 K": 0.194, "200 K": 0.202, "250 K": 0.207, "300 K": 0.209, "400 K": 0.212, "500 K": 0.213, "600 K": 0.214}, "vibrational_entropy_at_300_k_j_per_k_and_mole_of_atoms": 49.0, "zero_point_energy_mev_per_atom": 19.0}, "vibrations": {"method": "Our sums over the same harmonic r²SCAN+rVV10 modes and Allen–Feldman diffusivities of our DFT code, with the cells pooled. A participation ratio is 1 where all atoms share a mode's energy equally.", "known_error": "They weren't checked against measurements. In four cells of various glasses, VASP's wavenumbers agreed within about 5 cm⁻¹ (root mean square). So small a cell describes the lowest band poorly, and overstates a localised mode's participation ratio.", "columns": ["per cent of the modes", "their mean diffusivity in mm²/s", "per cent of the conductivity at 300 K", "their mean participation ratio at Γ", "per cent of the infrared intensity at Γ, by the Born charges of cells 3 and 4"], "by_wavenumber_per_cm": {"0 to 20": [4.0, 0.431, 15.6, 0.36, 1.5], "20 to 40": [13.0, 0.248, 29.5, 0.47, 5.9], "40 to 60": [16.1, 0.174, 25.4, 0.47, 8.4], "60 to 80": [16.5, 0.12, 17.9, 0.43, 11.8], "80 to 100": [10.4, 0.069, 6.4, 0.3, 14.9], "100 to 120": [4.9, 0.027, 1.2, 0.12, 9.7], "120 to 140": [6.7, 0.025, 1.5, 0.14, 7.2], "140 to 160": [7.6, 0.019, 1.3, 0.12, 5.2], "160 to 180": [6.2, 0.01, 0.5, 0.08, 4.6], "180 to 200": [2.2, 0.004, 0.1, 0.05, 1.3], "200 to 220": [4.6, 0.009, 0.3, 0.06, 8.8], "220 to 240": [4.0, 0.008, 0.3, 0.06, 9.7], "240 to 260": [2.1, 0.005, 0.1, 0.05, 7.7], "260 to 280": [1.2, 0.001, 0.0, 0.04, 2.6], "280 to 300": [0.4, 0.003, 0.0, 0.04, 0.5]}}, "run_times": ["r²SCAN+rVV10 relaxation, perturbation theory and Allen–Feldman sums in our DFT code, 4 runs (100 atoms): 3,239 to 3,905 s each on 16 vCPUs (AMD EPYC).", "r²SCAN+rVV10 relaxation, perturbation theory with a field and Allen–Feldman sums in our DFT code, 2 runs (100 atoms): 3,205 to 7,027 s each on 16 vCPUs (AMD EPYC)."]}